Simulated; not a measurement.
{"formula": "Mg15Mn", "space_group": "P-6m2", "property": "plasma frequency and Fermi velocity", "method": {"name": "r²SCAN", "program": "The DFT code and BoltzTraP2 26.3.1", "known_error": "In our tests on 28 metals, its plasma frequencies missed the measured ones by 13% in the median and were mostly too high, most of all in the magnets Fe and FeSn, at 1.7 and 2.6 times the measured."}, "notes": ["BoltzTraP2 interpolated the bands from 2254 irreducible k-points. The sums over the Fermi surface are at 300 K, without spin–orbit coupling. The plasma frequency is Drude's, unscreened. All electrons are taken to have one mean free path λ, which isn't calculated. Correlations that make electrons heavier are left out.", "These are the figures of the magnetic order that is given, and can change much with that order.", "The remaining notes are on the crystal's structure and ground state.", "r²SCAN can give a metal moments that are too large, or that the real one lacks, and can choose the wrong order."], "structure": {"cell": {"a": 6.319, "c": 10.179}, "sites": [["Mg", "1a", 0, 0, 0], ["Mg", "2h", "1/3", "2/3", 0.2489], ["Mg", "3j", 0.5007, 0.4993, 0], ["Mg", "3k", 0.4997, 0.5003, 0.5], ["Mg", "6n", 0.8358, 0.1642, 0.2555], ["Mn", "1b", 0, 0, 0.5]], "relaxed_in": "r²SCAN", "starting_structure": "a calculated one from the Alexandria database"}, "values": {"plasma_frequency_eV": 4.99, "rms_fermi_velocity_1e5_m_per_s": 7.43, "resistivity_times_mean_free_path_1e-16_ohm_m2": 16.0, "lowest_plasma_frequency_eV": 4.53, "highest_plasma_frequency_eV": 5.21, "resistivity_times_mean_free_path_along_best_axis_1e-16_ohm_m2": 14.7, "resistivity_times_mean_free_path_along_worst_axis_1e-16_ohm_m2": 19.1, "spin_polarisation_of_current_percent": 20}, "ground_state": {"method": "r²SCAN", "program": "dft", "energy_above_hull_meV_per_atom": 22, "magnetic_order": "ferromagnetic"}, "notes_on_the_results": {"notes": ["The plasma frequency is 5.21 eV in the ab plane and 4.53 along c, with a root mean square of 4.99.", "The resistivity times λ is 14.7 × 10⁻¹⁶ Ω m² in the ab plane and 19.1 along c, with a harmonic mean of 16.0.", "The mean plasma frequency is 3.87 eV for the majority spin and 3.15 eV for the minority spin, which add in squares. In these sums the two spins have 0.17 and 0.21 states per eV and atom, with root-mean-square velocities of 8.59 and 6.33 × 10⁵ m/s. With one relaxation time, the current's spin polarisation is 20%, in favour of the majority spin."]}, "run_times": {"this_property": ["r²SCAN single point with band energies, 15 runs (16 atoms, 968 k-points, spin-polarised): from 46 s (bands at 30 k-points) to 2.2 min (bands at 564 k-points) on 16 vCPUs (AMD EPYC), summing to 23 min.", "BoltzTraP2, band interpolation and Boltzmann transport, 6 runs (16 atoms): from 12 s (24 bands, 30 irreducible k-points) to 66 s (24 bands, 2,254 irreducible k-points) on 4 vCPUs (AMD EPYC), summing to 2.8 min.", "Together these used 6.3 vCPU-hours."]}}